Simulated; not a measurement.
{"formula": "KLiRu2O8", "space_group": "C2/m", "property": "Bader charges", "method": {"name": "r²SCAN, with Bader's analysis of the density", "program": "our DFT code", "known_error": "In our tests on over 100 crystals, our DFT code's and VASP's mean charges of an element differed by 0.01 e in the median, and by about 0.3 e at most, in perchlorates, where our DFT code's match a calculation with all the electrons."}, "notes": ["Sites are numbered by element in the order of the structure's list, and are given only where an element's atoms differ by 0.05 e or more.", "A Bader charge is not an oxidation state: in a salt it's usually smaller, and in an alloy it also counts how the atoms share the space.", "Our own script averages the atoms' charges, and gives any maximum of the density on a bond between two like atoms of a non-metal or metalloid to those atoms.", "Electrons between the atoms, as in an electride, count as an atom's unless the density has a maximum there.", "The remaining notes are on the crystal's structure and ground state.", "Without a U, r²SCAN can turn an insulating oxide or halide with moments into a metal.", "r²SCAN can give a metal moments that are too large, or that the real one lacks, and can choose the wrong order."], "caution": "The crystal's structure or ground state is in some doubt; see the notes after the results.", "values": {"mean_charges_e": {"K": 0.9, "Li": 0.92, "Ru": 2.28, "O": -0.8}, "charges_of_unlike_sites_e": {"O1": -0.76, "O2": -0.79, "O3": -0.82}, "mean_basin_volumes_Å3": {"K": 19.9, "Li": 3.0, "Ru": 11.9, "O": 17.1}}, "structure": {"cell": {"a": 8.445, "b": 5.829, "c": 7.689, "beta": 96.92}, "sites": [["K", "2a", 0, 0, 0], ["Li", "2c", 0, 0, 0.5], ["Ru", "4i", 0.3865, 0, 0.7116], ["O", "4i", 0.2415, 0, 0.5357], ["O", "4i", 0.3153, 0, 0.9123], ["O", "8j", -0.0006, 0.2556, 0.3023]], "relaxed_in": "r²SCAN", "starting_structure": "a calculated one from the Alexandria database"}, "ground_state": {"method": "r²SCAN", "program": "our DFT code", "energy_above_hull_meV_per_atom": 52, "magnetic_order": "ferromagnetic", "kind_of_order_is_decided_in_this_method": false}, "notes_on_the_results": {"notes": ["The basins leave out 2% of the cell, where the density is under 0.001 electrons per bohr³.", "The remaining notes are on the crystal's structure and ground state.", "The magnetic order is undecided, since the lowest states are too close to rank with confidence.", "The ground state leaves out spin–orbit coupling, which is strong on Ru, and can change or remove the moments, and with them the order and any gap."]}, "run_times": {"this_property": ["Our DFT code, r²SCAN single point with Bader charges (12 atoms, 576 k-points, spin-polarised): 29 s on 16 vCPUs (AMD EPYC)."]}}